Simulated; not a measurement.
{"formula": "Hg5At2", "space_group": "C2/m", "property": "spin–orbit splittings at the band edges", "method": {"name": "r²SCAN with spin–orbit coupling", "program": "dft", "known_error": "In our tests on 11 semiconductors with no atom heavier than tellurium, r²SCAN's split-off energies were typically 5% under the measured ones (in Carrier and Wei, arXiv:cond-mat/0403409), while its gaps are usually too narrow, and its spin splittings have had only one test against measurement (Sakano et al., arXiv:1205.3005)."}, "notes": ["The bands, and so the gap, were made self-consistent with spin–orbit coupling, with no atom moved.", "The crystal has an inversion, which with time reversal keeps every level twofold, so no band's spins are split.", "Coordinates of k are in the reciprocal axes of the conventional cell.", "The remaining notes are on the crystal's structure and ground state.", "Nearly all the compounds of At from which the hull is built are copies of like elements' compounds, so a missing competing phase is likelier than usual.", "Spin–orbit coupling, left out unless a result names it, is strong in At. In our r²SCAN tests it raised four astatides' formation energies by 0.2 eV per At atom, lowered KAtF₄'s by as much, and narrowed the astatides' gaps by up to 0.9 eV.", "The ground state's two gaps alone don't show whether spin–orbit coupling has inverted the bands.", "Without spin–orbit coupling, a narrow gap in r²SCAN+rVV10 of a compound of Sb, Te, Hg or Tl can be too wide as well as too narrow.", "With spin–orbit coupling a gap in r²SCAN+rVV10 is usually too narrow, unless the bands are inverted, so it needn't be nearer the real one than the gap without."], "caution": "Some of these results are doubtful; see the notes after them.", "values": {"r²SCAN_gap_without_the_coupling_eV": 0.68, "r²SCAN_gap_with_the_coupling_eV": 0.27, "valence_top_at": "near k = (0.69, 0, 0.07)", "conduction_bottom_at": "Γ", "valence_spin_splitting_meV": 0, "valence_spin_splitting_coefficient_α_eV_Å": 0, "conduction_spin_splitting_meV": 0, "conduction_spin_splitting_coefficient_α_eV_Å": 0}, "structure": {"cell": {"a": 11.663, "b": 6.749, "c": 6.957, "beta": 124.8}, "sites": [["Hg", "2a", 0, 0, 0], ["Hg", "4e", 0.25, 0.25, 0], ["Hg", "4i", 0.1258, 0, 0.5405], ["At", "4i", 0.3962, 0, 0.6298]], "relaxed_in": "r²SCAN+rVV10", "starting_structure": "a guess, made by putting other elements into another crystal's structure, with its cell estimated from like compounds, by learned potentials and a fit to DFT's volumes"}, "ground_state": {"method": "r²SCAN+rVV10", "program": "dft", "energy_above_hull_meV_per_atom": 9, "magnetic_order": "none"}, "notes_on_the_results": {"notes": ["In so narrow a gap the coupling may have inverted the bands, which this calculation doesn't check.", "Without the coupling, neither edge is a threefold level that lies clear of the other bands, so no split-off energy is given."]}, "run_times": {"this_property": ["r²SCAN single point, 2 runs (7 atoms): 11 s (48 k-points) and 28 s (180 k-points) on 4 vCPUs (Intel Xeon).", "r²SCAN single point with band energies (7 atoms, 5×5×5 k-mesh, bands at 150 k-points): 27 s on 16 vCPUs (Intel Xeon).", "r²SCAN single point with band energies, 2 runs (7 atoms, 5×5×5 k-mesh): 28 s (bands at 22 k-points) and 36 s (bands at 49 k-points) on 4 vCPUs (Intel Xeon).", "r²SCAN+SOC single point with band energies (7 atoms, 4×4×4 k-mesh, with a search for the band edges over many further k-points): 7.7 min on 16 vCPUs (Intel Xeon).", "Together these used 2.3 vCPU-hours."]}}